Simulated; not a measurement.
{"formula": "Sr3Ag2O5", "space_group": "Immm", "property": "orbital make-up of the electronic states", "method": {"name": "r²SCAN, with Löwdin's projections of the states", "program": "our DFT code", "known_error": "In our tests on 61 crystals, our DFT code and VASP agreed within 0.05 eV on a centre and 1 point on a share nine times in ten, but another choice of orbitals often changes a share by 10 to 60% of itself, and typically moves a centre by 0.1 eV, or by 0.3 for an early metal's d and 0.7 for a metal's p."}, "notes": ["Our DFT code projects the states on free atoms' orbitals, made orthogonal by Löwdin's method, and our own script averages over energy, so counts and shares are approximate.", "A shell's centre is the mean energy of the middle 80% of its filled states, over all its element's atoms, and its marks are the means around their 10% and 90% points. Its count includes its share of the bonds, so a formally empty shell has one too.", "What a shell has below the lowest energy that is counted, as in the 2s bands of N, O and F, is left out, so its count can be short.", "Energies are from the Fermi level, and states are counted down to −12 eV. A shell may have gaps between its marks, so its centre is a mean and needn't be a level. Weight in a distant band can pull a mark far out, and the centre too.", "Densities of states are of both spins, and are converged to about 5%, except beside narrow peaks and in dips. Those at the Fermi level are averaged over about 0.1 eV, so beside a steep edge they take in its tail.", "The rest of the states lies in shells that aren't named, such as most elements' outer s, or in no orbital, as between the atoms. Most metals' empty p shells aren't projected on, so their neighbours' counts and shares take in part of that weight.", "The empty d shell of Sr is projected on for the shares, and not for the counts.", "The d shell of Sr is wide enough to take in part of the neighbours' states, so its weight at the Fermi level can be too high."], "caution": "The crystal's structure or ground state is in some doubt; see the notes after the results.", "structure": {"cell": {"a": 3.426, "b": 4.174, "c": 21.426}, "sites": [["Ag", "4i", 0, 0, 0.4015], ["Sr", "2a", 0, 0, 0], ["Sr", "4i", 0, 0, 0.188], ["O", "2c", 0.5, 0.5, 0], ["O", "4i", 0, 0, 0.3023], ["O", "4j", 0.5, 0, 0.0968]], "relaxed_in": "r²SCAN", "starting_structure": "a calculated one, made by putting other elements into a structure from the Materials Project or the Crystallography Open Database and relaxing it with the learned potential PET-OMat"}, "values": {"filled_shells": {"Ag 4d": {"electrons_per_atom": 9.4, "centre_eV": -4.64, "lower_mark_eV": -6.1, "upper_mark_eV": -2.0}, "O 2p": {"electrons_per_atom": 5.2, "centre_eV": -2.85, "lower_mark_eV": -5.6, "upper_mark_eV": -1.5}}, "states_at_the_fermi_level_per_eV_per_atom": 0.2, "mean_states_per_eV_per_atom_in_ranges_from_the_fermi_level": {"−1.5 to 0 eV": 0.21, "−0.3 to 0 eV": 0.15, "0 to 0.3 eV": 0.23, "0 to 1.5 eV": 0.1}, "shares_at_the_fermi_level_percent": {"O 2p": 53, "Ag 4d": 35, "Sr 4d": 2, "the rest": 10}, "states_at_the_fermi_level_per_eV_per_atom_of_its_element": {"Ag 4d": 0.35, "Sr 4d": 0.016, "O 2p": 0.21}}, "ground_state": {"method": "r²SCAN", "program": "our DFT code", "energy_above_hull_meV_per_atom": 5, "magnetic_order": "none"}, "notes_on_the_results": {"notes": ["Within 1.5 eV of the Fermi level the density of states, per eV and atom and averaged over about 0.1 eV, is highest (0.89) at the lower end of that range. Within 1.5 eV of the Fermi level it is lowest (0.049) at +0.65 eV.", "The remaining notes are on the crystal's structure and ground state.", "By the formula's charges, there are holes on its Ag or its anions, which r²SCAN may spread too far. So the real crystal may have moments or a gap, as most other salts with such holes do in our calculations."]}, "run_times": {"this_property": ["Our DFT code, r²SCAN single point with density of states, 2 runs (10 atoms, 11×11×11 k-mesh, 19×19×19 k-mesh for the density of states): 59 to 60 s each on 16 vCPUs (AMD EPYC).", "Of these, the runs added for the analysis of the shells (methods run: r²SCAN) used 16 vCPU-minutes.", "Of these, the runs added for the analysis of the Fermi level (methods run: r²SCAN) used 16 vCPU-minutes.", "A calculation may also rest on runs that weren't added for it."]}}